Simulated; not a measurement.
{"material": "amorphous SiO₂/largely crystalline HfO₂ with an oxide layer of 75% Lu and 25% Gd", "family": "dipole layers between amorphous silica and largely crystalline hafnia", "design": {"dopant": "Lu", "codopant": "Gd", "share": 25}, "added_cations_1e14_per_cm2": {"Gd": 1.81, "Lu": 5.44}, "method": "Learned potentials made this structure. NEP89 quenched the two films, and PET-MAD relaxed them, and then, with every mass set to 25 u, melted the middle of the stack at 5000 K, held it at 3200 K for 4.5 ps, cooled it to 1400 K in 9 ps and then to 100 K, and relaxed it. r²SCAN in VASP at 420 eV (PAW, Γ point, dipole correction) then relaxed it for up to 12 steps, towards 0.12 eV/Å. Atoms tagged 0 stayed where the potentials put them, and those tagged 2 moved as one body. A threshold shift is the vacuum step of a blank, which is the same stack with a layer of HfO₂, less this stack's. The learned potential is poor for open 4f shells, so it melted Y in place of Gd, and only the DFT relaxation tells the two apart. There Gd is trivalent, with its 4f electrons held in the core, so their levels are left out of the gap. Our DFT code has no PAW file of Eu, Gd or Yb with 4f in the core, so VASP calculated these cells. The undoped ones are our DFT code's.", "check_against_measurements": "This method missed its check: for six elements, differences between mean shifts were 0.32 V off, where 0.25 was allowed and predicting no change gives 0.44. That supports a large change's direction, and not its size. The other quantities are unchecked. Measured with Gd alone, in other stacks: about −0.35 V from a cap of unknown dose, though +0.11 V without the gate's silicon overlayer (Caraveo-Frescas et al., Applied Physics Letters, 2012). No measured shift was compared for Lu.", "limits": "There is no silicon channel, gate metal or fixed charge, and the layer was put at the interface by hand. The potentials have no explicit long-range electrostatics. PET-MAD's energies favour large dipoles more than r²SCAN's do, so it probably exaggerates differences between layers. The slab's free faces can set its gap. The melt's height is fixed by an assumed volume for each oxide, which the added thickness mostly repeats.", "note": "This is one small glass. Its step scatters from glass to glass by 0.6 to 1.2 V, depending on the layer, so only the mean of many is a prediction. A state's shares are of its weight inside VASP's PAW spheres, and another division would give other shares.", "zero_of_the_shifts": "The blank only adds HfO₂ to HfO₂, which should shift nothing, yet its vacuum step lies 0.26 ± 0.05 V from that of the stack with no layer, for an unknown cause. So the zero of these shifts is unsure by about that much, and those from the blank were mostly more negative than the measured ones.", "threshold_shift_of_all_cells_V": {"mean": -0.373, "standard_error": 0.072, "cells": 128, "mean_from_the_stack_with_no_layer": -0.108}, "r2SCAN": {"vacuum_step_hafnia_less_silica_eV": -0.521, "slab_gap_eV": 3.833, "highest_filled_state_shares": {"O": 0.94, "Si": 0.0, "Hf": 0.06, "Gd": 0.0, "Lu": 0.0}, "lowest_empty_state_shares": {"O": 0.2, "Si": 0.0, "Hf": 0.75, "Gd": 0.01, "Lu": 0.03}, "threshold_shift_V": -1.124, "largest_force_left_eV_per_angstrom": 0.393, "dopants": {"Gd": {"effective_coordination_number": 4.98, "oxygen_bond_angstrom": 2.27, "share_of_its_oxygens_on_Si": 0.73, "share_of_its_oxygens_on_Hf": 0.45}, "Lu": {"effective_coordination_number": 5.1, "oxygen_bond_angstrom": 2.194, "share_of_its_oxygens_on_Si": 0.38, "share_of_its_oxygens_on_Hf": 0.76}}, "Si_O_Si_bridges": 39, "oxygens_on_one_Si": 19, "O_O_bonds": 0}, "structure_from_the_learned_potentials": {"cell_angstrom": [10.5, 10.5, 29.0], "elements": "O Si Si O O Si Si O O Si O O Si O O O O O Si O O O O O O O O O Si O O Si O O O Si Si O O O Si O O O Si O O Si O O Si Si Si O Si O O O O Si O O Si Si Si O Si Si O O O O O O Hf O Hf Hf O O O O Hf Hf O Hf O O O O O O Hf Hf O O Hf Hf O O Hf O O Hf Hf O O O O Hf Hf O O Hf O O Hf O O O O O Hf O O Hf O Hf O Hf O O O O Hf O O O Hf O O O O Hf O O Gd Lu O O Lu O O Lu O Lu O Gd Lu Lu O O O O", "tags": "01110100000101101000111101010101000000001111011110100011100101011101100111221122212122111222121122112212222111121121112212121211122222121122112111111111111111111111", "positions_angstrom": [[0.079, 10.281, 7.709], [5.112, 8.554, 15.196], [6.989, 6.434, 10.171], [0.718, 3.475, 9.818], [1.404, 2.57, 7.505], [7.001, 3.516, 9.128], [5.028, 10.358, 7.073], [2.867, 2.865, 5.395], [10.083, 4.404, 7.729], [9.795, 4.608, 6.117], [2.537, 8.238, 8.477], [6.414, 6.176, 11.647], [1.362, 2.436, 5.884], [8.68, 7.199, 15.724], [9.741, 1.516, 17.068], [9.0, 10.304, 5.55], [6.35, 7.823, 9.572], [5.268, 10.115, 8.652], [1.043, 3.939, 8.305], [8.203, 4.44, 5.766], [8.53, 9.345, 9.405], [5.785, 7.694, 13.976], [1.693, 0.272, 12.467], [0.231, 8.495, 10.274], [4.459, 1.349, 6.77], [7.138, 1.283, 12.944], [0.972, 0.906, 5.493], [4.065, 8.146, 10.56], [0.024, 10.211, 6.072], [1.374, 4.733, 12.706], [4.045, 9.175, 6.54], [2.276, 1.235, 13.593], [6.815, 3.069, 7.549], [0.403, 8.743, 5.55], [2.076, 5.134, 7.91], [9.358, 0.05, 8.761], [3.682, 5.298, 8.132], [0.218, 3.483, 5.357], [10.279, 6.094, 5.667], [7.656, 1.917, 5.43], [3.428, 6.637, 10.708], [1.511, 1.782, 18.734], [8.594, 6.837, 10.311], [3.802, 1.723, 13.338], [0.621, 7.326, 6.29], [4.046, 5.517, 9.691], [2.231, 0.55, 15.081], [5.364, 9.061, 9.998], [5.814, 9.983, 11.274], [2.228, 7.192, 6.08], [9.254, 8.72, 15.759], [4.264, 2.882, 6.241], [7.805, 0.562, 6.295], [8.265, 0.832, 7.84], [9.883, 2.651, 10.334], [5.942, 2.743, 10.03], [6.873, 5.162, 9.188], [6.435, 10.212, 6.291], [4.238, 3.925, 7.498], [2.303, 5.858, 13.559], [4.31, 6.599, 7.378], [1.831, 6.665, 10.283], [3.308, 7.849, 7.089], [0.327, 3.595, 13.165], [1.18, 7.669, 9.17], [9.926, 1.058, 9.929], [7.058, 3.302, 5.978], [9.069, 8.348, 10.539], [3.612, 5.988, 12.193], [5.545, 3.432, 5.362], [0.199, 7.421, 7.875], [8.506, 3.23, 9.753], [5.007, 5.206, 17.104], [4.211, 7.085, 19.965], [4.166, 3.691, 22.117], [0.284, 3.694, 23.592], [9.485, 8.933, 19.118], [2.434, 7.365, 18.893], [5.581, 5.446, 21.635], [3.051, 5.441, 21.829], [2.726, 0.19, 23.64], [6.53, 6.637, 18.782], [6.829, 1.94, 23.218], [8.149, 5.338, 19.444], [8.303, 5.442, 21.83], [6.83, 8.94, 23.218], [5.556, 1.045, 17.662], [3.516, 8.45, 15.299], [9.616, 0.144, 20.024], [7.975, 7.19, 23.642], [5.534, 3.694, 23.59], [5.578, 1.944, 21.632], [5.467, 5.625, 13.308], [1.58, 8.939, 23.219], [8.177, 9.866, 15.397], [7.635, 9.498, 18.364], [1.58, 5.44, 23.22], [4.167, 7.192, 22.119], [6.58, 4.042, 19.357], [3.69, 5.392, 14.495], [1.58, 1.94, 23.218], [0.284, 0.194, 23.591], [3.168, 2.896, 16.355], [9.417, 3.691, 22.118], [9.416, 7.193, 22.118], [0.284, 7.196, 23.594], [0.329, 1.945, 21.634], [1.187, 8.884, 19.345], [9.172, 7.118, 19.895], [1.772, 8.925, 16.008], [4.869, 5.246, 19.194], [3.052, 8.94, 21.83], [7.698, 1.747, 18.88], [5.744, 2.071, 19.48], [7.976, 0.19, 23.64], [9.39, 3.92, 19.999], [6.758, 6.192, 16.595], [2.877, 5.4, 18.461], [2.725, 7.188, 23.642], [3.052, 1.943, 21.829], [1.693, 7.214, 17.054], [8.302, 8.942, 21.83], [1.282, 1.924, 16.685], [2.726, 3.69, 23.643], [5.494, 10.088, 14.81], [9.416, 0.192, 22.117], [9.622, 4.056, 14.197], [2.44, 10.496, 19.16], [5.807, 8.036, 16.6], [4.165, 0.192, 22.117], [5.534, 0.196, 23.59], [0.331, 5.446, 21.635], [8.302, 1.942, 21.828], [5.533, 7.194, 23.593], [2.799, 4.877, 16.458], [0.33, 8.944, 21.634], [1.936, 10.46, 17.255], [4.307, 0.366, 19.945], [6.831, 5.44, 23.219], [5.581, 8.944, 21.635], [1.427, 5.639, 15.036], [8.413, 5.236, 17.447], [7.976, 3.69, 23.642], [7.695, 0.811, 17.108], [1.831, 7.378, 13.226], [10.053, 8.966, 17.169], [4.762, 1.536, 15.588], [7.027, 9.708, 13.185], [8.889, 8.883, 12.061], [0.094, 8.889, 14.767], [10.019, 5.319, 15.905], [4.264, 3.447, 19.915], [9.976, 2.879, 11.955], [7.579, 3.124, 14.01], [1.184, 2.454, 13.969], [9.887, 2.06, 19.269], [6.941, 2.103, 15.712], [0.674, 8.947, 12.58], [5.651, 8.692, 18.986], [5.455, 1.838, 11.802], [3.584, 8.888, 18.315], [5.841, 3.681, 12.936], [6.811, 5.178, 14.858], [0.883, 3.942, 16.871]]}, "structure_after_r2SCAN": {"cell_angstrom": [10.5, 10.5, 29.0], "elements": "O Si Si O O Si Si O O Si O O Si O O O O O Si O O O O O O O O O Si O O Si O O O Si Si O O O Si O O O Si O O Si O O Si Si Si O Si O O O O Si O O Si Si Si O Si Si O O O O O O Hf O Hf Hf O O O O Hf Hf O Hf O O O O O O Hf Hf O O Hf Hf O O Hf O O Hf Hf O O O O Hf Hf O O Hf O O Hf O O O O O Hf O O Hf O Hf O Hf O O O O Hf O O O Hf O O O O Hf O O Gd Lu O O Lu O O Lu O Lu O Gd Lu Lu O O O O", "tags": "01110100000101101000111101010101000000001111011110100011100101011101100111221122212122111222121122112212222111121121112212121211122222121122112111111111111111111111", "positions_angstrom": [[0.079, 10.281, 7.709], [5.261, 8.458, 15.053], [7.05, 6.404, 10.083], [0.72, 3.465, 9.812], [1.404, 2.57, 7.505], [7.019, 3.538, 9.105], [5.028, 10.358, 7.073], [2.867, 2.865, 5.395], [10.083, 4.404, 7.729], [9.795, 4.608, 6.117], [2.537, 8.238, 8.477], [6.502, 5.984, 11.528], [1.362, 2.436, 5.884], [8.746, 7.131, 15.743], [9.957, 1.416, 16.763], [9.0, 10.304, 5.55], [6.379, 7.799, 9.549], [5.268, 10.115, 8.652], [1.043, 3.939, 8.305], [8.203, 4.44, 5.766], [8.553, 9.311, 9.361], [5.923, 7.597, 13.821], [1.738, 0.438, 11.858], [0.265, 8.497, 10.233], [4.459, 1.349, 6.77], [7.196, 1.245, 12.81], [0.972, 0.906, 5.493], [4.097, 8.154, 10.513], [0.024, 10.211, 6.072], [1.459, 4.834, 12.537], [4.045, 9.175, 6.54], [2.24, 1.133, 13.213], [6.815, 3.069, 7.549], [0.403, 8.743, 5.55], [2.076, 5.134, 7.91], [9.358, 0.05, 8.761], [3.682, 5.298, 8.132], [0.218, 3.483, 5.357], [10.279, 6.094, 5.667], [7.656, 1.917, 5.43], [3.471, 6.649, 10.665], [1.697, 1.59, 18.317], [8.642, 6.824, 10.281], [3.836, 1.44, 13.192], [0.621, 7.326, 6.29], [4.08, 5.513, 9.668], [1.682, 0.16, 14.438], [5.401, 9.049, 9.968], [5.881, 9.961, 11.227], [2.228, 7.192, 6.08], [9.362, 8.619, 15.563], [4.264, 2.882, 6.241], [7.805, 0.562, 6.295], [8.265, 0.832, 7.84], [9.881, 2.654, 10.327], [5.955, 2.802, 10.031], [6.933, 5.182, 9.043], [6.435, 10.212, 6.291], [4.238, 3.925, 7.498], [2.474, 5.897, 13.421], [4.31, 6.599, 7.378], [1.866, 6.663, 10.269], [3.308, 7.849, 7.089], [0.464, 3.679, 13.059], [1.193, 7.654, 9.159], [9.896, 1.062, 9.936], [7.058, 3.302, 5.978], [9.116, 8.336, 10.509], [3.723, 5.977, 12.115], [5.545, 3.432, 5.362], [0.199, 7.421, 7.875], [8.511, 3.242, 9.738], [5.266, 4.979, 16.826], [4.424, 6.964, 19.631], [4.403, 3.55, 21.739], [0.521, 3.553, 23.213], [9.716, 8.841, 18.822], [2.612, 7.296, 18.583], [5.818, 5.305, 21.256], [3.289, 5.3, 21.451], [2.963, 0.049, 23.261], [6.758, 6.492, 18.518], [7.067, 1.799, 22.839], [8.369, 5.2, 19.17], [8.54, 5.3, 21.451], [7.068, 8.798, 22.839], [5.845, 1.075, 17.296], [3.67, 8.33, 15.153], [9.803, 0.038, 19.695], [8.212, 7.048, 23.263], [5.772, 3.553, 23.211], [5.816, 1.803, 21.254], [5.607, 5.522, 13.222], [1.818, 8.797, 22.841], [8.327, 9.781, 15.12], [7.851, 9.369, 18.092], [1.818, 5.299, 22.842], [4.404, 7.05, 21.74], [6.806, 3.918, 19.067], [3.869, 5.342, 14.347], [1.817, 1.799, 22.839], [0.522, 0.053, 23.212], [3.334, 2.708, 15.956], [9.655, 3.55, 21.739], [9.654, 7.051, 21.739], [0.521, 7.054, 23.215], [0.567, 1.804, 21.256], [1.452, 8.948, 18.914], [9.444, 6.983, 19.525], [1.878, 8.807, 15.676], [5.086, 5.123, 18.894], [3.29, 8.799, 21.451], [7.962, 1.636, 18.605], [6.017, 1.981, 19.146], [8.213, 0.048, 23.262], [9.628, 3.785, 19.651], [6.99, 6.075, 16.377], [3.115, 5.357, 18.106], [2.962, 7.047, 23.264], [3.289, 1.802, 21.45], [1.651, 7.161, 16.849], [8.539, 8.8, 21.451], [1.424, 1.781, 16.315], [2.964, 3.549, 23.265], [5.657, 10.005, 14.69], [9.653, 0.051, 21.738], [9.828, 4.115, 14.159], [2.796, 10.418, 18.632], [5.973, 7.898, 16.429], [4.403, 0.05, 21.738], [5.771, 0.054, 23.212], [0.569, 5.304, 21.257], [8.54, 1.801, 21.449], [5.771, 7.053, 23.214], [3.018, 4.67, 16.197], [0.568, 8.803, 21.255], [2.53, 10.484, 16.669], [4.608, 0.22, 19.549], [7.068, 5.299, 22.841], [5.818, 8.803, 21.256], [1.641, 5.568, 14.867], [8.6, 5.038, 17.185], [8.214, 3.549, 23.264], [7.93, 0.74, 16.844], [2.079, 7.472, 13.173], [10.254, 9.069, 16.875], [5.151, 1.644, 15.193], [7.164, 9.693, 13.107], [8.953, 8.907, 12.008], [0.118, 8.488, 14.528], [10.304, 5.345, 15.856], [4.484, 3.324, 19.559], [9.945, 2.957, 11.945], [7.832, 3.123, 13.748], [1.384, 2.486, 13.706], [10.158, 1.928, 18.966], [7.363, 2.106, 15.451], [0.824, 9.07, 12.509], [5.879, 8.53, 18.703], [5.49, 1.746, 11.715], [3.825, 8.708, 17.981], [5.826, 3.489, 13.026], [7.063, 5.119, 14.593], [1.112, 3.807, 16.611]]}, "run_times": ["melt and quench of 2 cells with the learned potential PET-MAD, 64 runs (164 atoms): 4,223 to 5,994 s each on 4 vCPUs (AMD EPYC).", "r²SCAN relaxation in VASP, 128 runs (164 atoms): 2,207 to 19,687 s each on 16 vCPUs (AMD EPYC, Intel Xeon).", "HSE06 single point in VASP, 4 runs (164 atoms): 1,446 to 2,193 s each on 16 vCPUs (AMD EPYC)."]}